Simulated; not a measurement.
{"formula": "Sr2Rh3Ir", "space_group": "R-3m", "property": "surface energy and work function", "of": {"face": "(1 0 -1 1)", "terminations": ["Rh, with Sr at 0.56 Å beneath it as cut", "Sr, with Rh2Ir at 1.67 Å beneath it as cut"]}, "method": {"name": "r²SCAN on a slab", "program": "dft", "known_error": "In our r²SCAN tests on four faces of Fe and Ni, work functions were 0.25 to 1.0 eV too low, and Fe's mean surface energy matched measurement; other magnets' are untested."}, "notes": ["The slab was started in the crystal's magnetic order, and no other was tried at the face.", "The surface stress is rough: in our test on one face of a metal, it went from 0.8 to 1.9 N/m with the mesh and the thickness.", "The moments are sizes, for each element's outermost atoms, however deep those lie. Each is within a sphere whose radius is about 0.4 of its atom's shortest bond, so a change in that bond at the face changes the value by that alone.", "The cut breaks 27.5 Sr–Rh (3.15 to 3.20 Å), 11.8 Sr–Sr (3.29 to 3.35 Å), 7.8 Rh–Rh (2.75 Å), 7.8 Sr–Ir (3.22 Å) and 3.9 Rh–Ir (2.70 Å) bonds per nm², for the two new faces together.", "The slab's two sides differ, so its energy and stress are their means, and any pair of numbers is in the order of the terminations.", "The slab is bare and stoichiometric. A learned potential (PET-OMat) chose its cut and starting positions, from which r²SCAN relaxed it, with its middle held. A reconstruction may have been missed, and no other thickness was tried.", "The values leave out spin–orbit coupling.", "The remaining notes are on the crystal's structure and ground state.", "The magnetic orders were compared without spin–orbit coupling, which is strong on Ir, and can change which is lowest."], "caution": "The crystal's structure or ground state is in some doubt; see the notes after the results.", "structure": {"cell": {"a": 5.49, "c": 13.092}, "sites": [["Sr", "6c", 0, 0, 0.3744], ["Rh", "9d", 0.5, 0, 0.5], ["Ir", "3a", 0, 0, 0]], "relaxed_in": "r²SCAN", "starting_structure": "a calculated one from the Alexandria database", "slab": {"atoms": 18, "thickness_A": 13.4, "surface_cell": {"a": 5.39, "b": 5.39, "gamma": 118.8}}}, "values": {"mean_surface_energy_J_per_m2": 1.22, "work_function_eV": [2.69, 1.7], "mean_tensile_surface_stress_averaged_over_directions_N_per_m": 2.3, "outer_atoms_move_out_from_slab_middle_A": [{"Rh": -0.29}, {"Sr": -0.01}], "moment_within_spheres_of_topmost_atoms_μB": [{"Ir": 0.13}, {"Ir": 0.33}], "their_moment_within_spheres_in_the_crystal_μB": [{"Ir": 0.34}, {"Ir": 0.34}]}, "ground_state": {"method": "r²SCAN", "program": "dft", "energy_above_hull_meV_per_atom": 7, "magnetic_order": "ferromagnetic", "kind_of_order_is_decided_in_this_method": false}, "notes_on_the_results": {"notes": ["Another cut of this face gives 1.19 J/m².", "The remaining notes are on the crystal's structure and ground state.", "The magnetic order is undecided, since the lowest states are too close to rank with confidence. DFT often gives a metal weak moments that the real one lacks, so this one's may not be real.", "Spin–orbit coupling takes the ground state's largest spin moment from 0.35 to 0.24 μB."]}, "run_times": {"this_property": ["The learned potential PET-OMat, first guess at the structure, which DFT may not use (6 atoms): 12 s on 4 vCPUs (AMD EPYC).", "The learned potential PET-OMat, screening and relaxations of candidate slabs, 3 runs (at most 96 atoms): from 32 s (1 face) to 2.2 min (12 faces) on 16 vCPUs, summing to 3.7 min.", "r²SCAN relaxation in a fixed cell, 9 runs (spin-polarised, cell with vacuum): from 75 s (18 atoms, 49 k-points, 4 steps) to 9.9 min (36 atoms, 28 k-points, 10 steps) on 16 vCPUs (Intel Xeon), summing to 39 min.", "r²SCAN single point, 14 runs: from 20 s (6 atoms, 1,500 k-points, spin-polarised) to 5.0 min (36 atoms, 60 k-points, spin-polarised, cell with vacuum) on 16 vCPUs, summing to 36 min.", "r²SCAN single point (6 atoms, 1,870 k-points): 2.2 min on 4 vCPUs (Intel Xeon).", "Together these used 21 vCPU-hours.", "These runs were for 7 cuts of its faces together."]}}